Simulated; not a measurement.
{"formula": "Mg2NCl", "space_group": "R-3m", "property": "band gap", "method": {"name": "HSE06, without phonons or spin–orbit coupling, but for the values that name the coupling", "program": "dft", "known_error": "In our tests on 150 semiconductors to which it gave 1 to 4 eV, HSE06 missed the measured gap by 0.3 eV on average, and was up to about 1 eV too narrow in ionic ones."}, "structure": {"cell": {"a": 3.293, "c": 17.817}, "sites": [["Mg", "6c", 0, 0, 0.2771], ["N", "3a", 0, 0, 0], ["Cl", "3b", 0, 0, 0.5]], "relaxed_in": "r²SCAN", "starting_structure": "a calculated one from the Materials Project"}, "values": {"band_gap_eV": 3.65, "gap_type": "direct", "valence_top_at": "Γ", "conduction_bottom_at": "Γ", "least_direct_gap_eV": 3.65, "band_gap_with_spin_orbit_eV": 3.64}, "ground_state": {"method": "r²SCAN", "program": "dft", "energy_above_hull_meV_per_atom": 5, "band_gap_eV": 3.12, "magnetic_order": "none"}, "notes_on_the_results": {"notes": ["The gap with spin–orbit coupling is HSE06's, less the 0.01 eV that the coupling takes from the gap in r²SCAN on this structure."]}, "run_times": {"this_property": ["HSE06 single point with band energies (4 atoms, 108 k-points, bands at 2 k-points): 3 s on 16 vCPUs (Intel Xeon 6975P-C).", "r²SCAN+SOC single point with band energies (4 atoms, 196 k-points, with a search for the band edges over many further k-points): 9 s on 4 vCPUs (Intel Xeon).", "Together these used 84 vCPU-seconds.", "Of these, the runs added for a study of the band edges with spin–orbit coupling (methods run: r²SCAN+SOC) used 36 vCPU-seconds.", "A calculation may also rest on runs that weren't added for it."]}}